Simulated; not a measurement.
{"formula": "C6H8CoO4", "space_group": "C2/c", "property": "dielectric response", "method": {"name": "r²SCAN+rVV10 finite displacements for the vibrations and the Born charges, by forces and Berry phases, and HSE06 perturbation theory for the electronic permittivity, at 0 K, in its magnetic order", "program": "dft", "known_error": "In our tests of this method on magnetic insulators in which HSE06 gave a value, most of them with a U, the electronic permittivity was typically 5% from the measured one (12 crystals, whose mean errors reached 10%), and the static one typically 7% (15, many measured at room temperature, whose mean errors reached 21%), but no tested crystal was molecular or hydrogen-bonded."}, "notes": ["Perturbation theory here doesn't take r²SCAN with spin, so the electronic permittivity is HSE06's, on the same structure.", "Harmonic stretches of bonds to H lie several per cent above the real ones.", "Any group that turns in the real crystal, and would add to the static permittivity, is held here in one orientation.", "The indices and the reflectance, at normal incidence, hold well below the gap and above the vibrations, and the polarisability is by Clausius and Mossotti's relation. A single permittivity is a mean over directions, and the single index and the reflectance follow from the mean electronic permittivity. The principal indices are listed lowest first, and the birefringence is their spread.", "Tensors have x along a and y in the plane of a and b, and a Born tensor is that of the atom at its site's listed position, with a row for each direction of the field. An element's sites are numbered in the structure's order.", "The listed frequencies are harmonic, at Γ and transverse, with each degenerate set given once. Stability away from Γ wasn't calculated.", "The remaining notes are on the crystal's structure and ground state.", "Without a U, the gap in r²SCAN+rVV10 of a compound with moments on an open d shell can be several times too narrow.", "r²SCAN+rVV10 can choose the wrong magnetic order, or give one to a crystal that really has none."], "caution": "Some of these results are doubtful; see the notes after them.", "structure": {"cell": {"a": 13.325, "b": 11.47, "c": 4.673, "beta": 109.17}, "sites": [["Co", "4e", 0, 0.0685, 0.25], ["H", "8f", 0.0775, 0.3452, 0.1387], ["H", "8f", 0.1156, 0.395, 0.8295], ["H", "8f", 0.1992, 0.4202, 0.2073], ["H", "8f", 0.2287, 0.2047, 0.2817], ["C", "8f", 0.1258, 0.1562, 0.8491], ["C", "8f", 0.1447, 0.3578, 0.0572], ["C", "8f", 0.2018, 0.2422, 0.0545], ["O", "8f", 0.099, 0.0672, 0.9729], ["O", "8f", 0.0936, 0.1755, 0.5695]], "relaxed_in": "r²SCAN+rVV10", "starting_structure": "a measured one from the Crystallography Open Database"}, "values": {"static_permittivity": 4.7, "electronic_permittivity": 2.59, "ionic_permittivity": 2.11, "refractive_index": 1.61, "principal_refractive_indices": [1.573, 1.602, 1.648], "birefringence": 0.075, "reflectance_below_the_gap": 0.054, "electronic_polarisability_Å3_per_formula_unit": 13.9, "static_permittivity_tensor": [[4.05, 0, -2.01], [0, 3.15, 0], [-2.01, 0, 6.9]], "electronic_permittivity_tensor": [[2.48, 0, -0.04], [0, 2.57, 0], [-0.04, 0, 2.71]], "born_charges_e": [{"site": "Co", "mean": 2.25, "tensor": [[2.07, 0, -0.39], [0, 1.72, 0], [-0.5, 0, 2.96]]}, {"site": "H1", "mean": 0.02, "tensor": [[-0.14, 0.01, 0.07], [0.02, 0.08, 0], [0.08, 0, 0.12]]}, {"site": "H2", "mean": 0.01, "tensor": [[0.09, 0.04, -0.01], [0.02, 0.07, 0.14], [0.03, 0.05, -0.12]]}, {"site": "H3", "mean": 0.0, "tensor": [[0.06, -0.08, -0.07], [-0.06, -0.07, -0.11], [-0.07, -0.11, 0.02]]}, {"site": "H4", "mean": 0.01, "tensor": [[0.06, 0.02, -0.01], [0.05, -0.02, 0.05], [-0.07, 0.09, -0.02]]}, {"site": "C1", "mean": 1.68, "tensor": [[0.89, 1.22, -0.08], [0.88, 1.79, -0.18], [-0.1, -0.6, 2.35]]}, {"site": "C2", "mean": 0.01, "tensor": [[-0.05, 0.03, -0.02], [-0.05, 0.04, -0.09], [-0.05, 0.02, 0.05]]}, {"site": "C3", "mean": -0.05, "tensor": [[0.1, -0.19, -0.12], [-0.09, -0.21, -0.18], [-0.06, -0.16, -0.05]]}, {"site": "O1", "mean": -1.48, "tensor": [[-1.23, -0.93, 0.38], [-0.81, -1.61, 0.26], [0.49, 0.58, -1.58]]}, {"site": "O2", "mean": -1.33, "tensor": [[-0.81, -0.46, 0.06], [-0.32, -0.93, 0], [-0.01, 0.08, -2.24]]}], "infrared_active_frequencies_cm-1": [91, 100, 120, 128, 147, 198, 200, 209, 232, 242, 252, 258, 285, 299, 323, 349, 360, 364, 589, 602, 660, 671, 784, 790, 892, 901, 978, 982, 1036, 1036, 1095, 1102, 1241, 1241, 1308, 1309, 1376, 1379, 1410, 1410, 1471, 1480, 1492, 1494, 1541, 1543, 3013, 3013, 3080, 3083, 3093, 3095, 3105, 3106], "permittivity_that_each_adds": [0.03, 0.0, 0.0, 1.47, 0.0, 0.01, 0.1, 0.04, 0.02, 0.0, 0.0, 0.01, 0.0, 0.0, 0.09, 0.05, 0.01, 0.04, 0.01, 0.0, 0.02, 0.01, 0.0, 0.0, 0.01, 0.0, 0.0, 0.0, 0.0, 0.0, 0.0, 0.0, 0.01, 0.01, 0.0, 0.0, 0.01, 0.01, 0.03, 0.01, 0.0, 0.0, 0.01, 0.0, 0.07, 0.01, 0.0, 0.0, 0.0, 0.0, 0.0, 0.0, 0.0, 0.0], "other_optical_frequencies_cm-1": [73, 91, 92, 146, 158, 184, 187, 198, 205, 213, 250, 252, 263, 285, 306, 388, 419, 437, 442, 515, 532, 736, 747, 772, 787, 849, 850, 938, 938, 1093, 1094, 1103, 1106, 1183, 1183, 1316, 1322, 1340, 1344, 1379, 1383, 1423, 1440, 1473, 1477, 1495, 1499, 1547, 1561, 3013, 3013, 3070, 3070, 3089, 3091, 3103, 3103], "highest_polar_longitudinal_frequency_cm-1": 3107}, "ground_state": {"method": "r²SCAN+rVV10", "program": "dft", "energy_above_hull_meV_per_atom": 110, "magnetic_order": "ferromagnetic", "kind_of_order_is_decided_in_this_method": false}, "notes_on_the_results": {"notes": ["Of the 2.11 that the ions add to the mean permittivity, 1.47 comes from the vibration at 128 cm⁻¹ (kinetic energy 49% O, 38% Co and 12% C). The polar vibrations' mean frequency, weighted by what each adds and taken over inverse squares, is 148 cm⁻¹.", "The lowest optical vibration's kinetic energy is 57% C, 23% O and 18% H, and the highest one's 91% H.", "Where the gap without exact exchange is narrow or closed, as it is here, HSE06's electronic permittivity can be far off.", "The structure's symmetry forbids piezoelectricity.", "For comparison, the crystal was relaxed again and calculated wholly in PBEsol, with a U of 3.32 eV on Co, without dispersion forces. Its volume there is 3.3% larger. Its gap on the k-mesh is then 2.48 eV. That gives a mean electronic permittivity of 2.78 and a static one of 4.46, with the lowest vibration at 54 cm⁻¹. That relaxation, and any run in PBEsol with phonons or Berry phases, count in this record's times, but not in its values.", "The remaining notes are on the crystal's structure and ground state.", "The magnetic order is undecided, since the lowest states are too close to rank with confidence."]}, "run_times": {"this_property": ["r²SCAN+rVV10 finite-difference Γ-point phonons with their ground state (38 atoms, 81 k-points, spin-polarised): 41 min on 16 vCPUs (Intel Xeon).", "r²SCAN+rVV10 single point with Berry-phase polarisation, 58 runs (38 atoms, 200 k-points, spin-polarised): 43 s to 3.2 min each on 16 vCPUs, summing to 93 min.", "HSE06 single point (38 atoms, 24 k-points, spin-polarised): 33 s on 16 vCPUs (AMD EPYC).", "HSE06 DFPT permittivity and Born charges with their ground state (38 atoms, 24 k-points, further k-points of its own for the field's response, spin-polarised): 7.1 min on 32 vCPUs (Intel Xeon).", "PBEsol+U single point, 3 runs (38 atoms, spin-polarised): from 10 s (36 k-points) to 14 s (120 k-points) on 16 vCPUs, summing to 34 s.", "PBEsol+U search for the lowest filling of the orbitals (38 atoms, 12 k-points, spin-polarised, light settings): 40 s on 4 vCPUs (AMD EPYC).", "PBEsol+U relaxation (38 atoms, 36 k-points, spin-polarised, 10 steps): 27 s on 16 vCPUs (AMD EPYC).", "PBEsol+U single point with band energies, 3 runs (38 atoms, 120 k-points, spin-polarised): from 18 s (bands at 15 k-points) to 32 s (bands at 73 k-points) on 16 vCPUs (AMD EPYC), summing to 76 s.", "PBEsol+U DFPT Γ-point phonons, permittivity and Born charges with their ground state (38 atoms, 45 k-points, 96-point k-mesh for the field's response in a reduced basis, spin-polarised): 29 min on 16 vCPUs (AMD EPYC).", "Together these used 48 vCPU-hours."]}}